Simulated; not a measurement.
{"formula": "ScGaO3", "space_group": "P6_3cm", "property": "phonon spectrum", "method": {"name": "harmonic phonons by finite displacements in r²SCAN", "program": "Our DFT code for the forces and phonopy 4.13 for the interpolation, with our own scripts for the force constants and sums", "known_error": "In our tests of r²SCAN on insulators without moments, the highest optical frequency at Γ, without any longitudinal shift, was typically 1.3% from the measured one (91 crystals) and the entropy at 298 K 1.2% (62), with nine in ten within about 6 and 4%, but one soft polar mode was 30% too low."}, "notes": ["The force constants are from frozen waves at 4 distinct wavevectors, on a superlattice that is at least 11 Å across.", "The LO–TO splitting is from Born charges and ε∞ found by perturbation theory in our DFT code with r²SCAN.", "The optical frequencies at Γ are without the shift of the longitudinal modes.", "The sums over the modes are given whether or not the crystal survives to each temperature, and leave out anharmonicity and thermal expansion.", "An instability between the calculated wavevectors could be missed, as could a weak one to a uniform strain.", "The Debye temperature is that of a Debye spectrum with the same mean frequency, and can lie far from the usual one, which rests on the sound waves.", "The dispersion's lines are in the reciprocal axes of the conventional cell, and run from Γ up to the wave that doubles the primitive cell. A point with * is interpolated, which is least sure for the lowest branches, and can make a real mode imaginary. At ζ = 0 the longitudinal modes have their shift for that direction.", "The remaining notes are on the crystal's structure and ground state.", "The gap in r²SCAN is typically 20 to 30% too narrow, by our tests."], "caution": "The crystal's structure or ground state is in some doubt; see the notes after the results.", "values": {"has_imaginary_modes": false, "highest_frequency_cm-1": 734, "optical_frequencies_at_gamma_cm-1": [115, 115, 132, 132, 145, 164, 164, 172, 186, 200, 203, 203, 205, 210, 210, 213, 213, 213, 213, 237, 247, 258, 285, 287, 293, 302, 304, 306, 309, 309, 312, 312, 329, 335, 335, 338, 338, 344, 344, 346, 346, 361, 361, 361, 361, 391, 392, 394, 394, 394, 409, 409, 423, 423, 427, 427, 444, 449, 449, 452, 452, 458, 492, 514, 534, 534, 534, 543, 543, 546, 548, 584, 584, 591, 591, 611, 611, 611, 615, 615, 670, 670, 670, 670, 672, 698, 718], "highest_longitudinal_frequency_at_gamma_cm-1": 734, "frequencies_at_zone_boundary_cm-1": {"A": [68, 68, 68, 68, 115, 115, 155, 155, 155, 155, 162, 162, 201, 201, 207, 207, 207, 207, 215, 215, 215, 215, 253, 253, 271, 271, 292, 292, 306, 306, 309, 309, 309, 309, 337, 337, 338, 338, 338, 338, 348, 348, 348, 348, 365, 365, 365, 365, 390, 390, 390, 390, 420, 420, 420, 420, 420, 420, 425, 425, 463, 463, 463, 463, 491, 491, 537, 537, 537, 537, 541, 541, 542, 542, 585, 585, 585, 585, 615, 615, 615, 615, 670, 670, 670, 670, 682, 682, 728, 728], "M": [128, 129, 131, 134, 149, 154, 155, 156, 157, 171, 172, 175, 177, 193, 195, 198, 198, 210, 213, 214, 217, 229, 229, 233, 241, 254, 271, 282, 284, 289, 294, 294, 303, 306, 313, 314, 321, 324, 337, 337, 348, 351, 352, 354, 355, 360, 363, 374, 376, 378, 382, 389, 398, 400, 408, 412, 420, 424, 431, 438, 452, 468, 480, 480, 486, 524, 526, 530, 545, 550, 551, 555, 562, 567, 569, 576, 589, 598, 603, 613, 632, 635, 653, 654, 677, 682, 689, 693, 694, 698], "L": [132, 132, 137, 137, 142, 142, 149, 149, 154, 154, 179, 179, 199, 199, 202, 202, 205, 205, 216, 216, 223, 223, 229, 229, 247, 247, 260, 260, 276, 276, 298, 298, 311, 311, 315, 315, 332, 332, 339, 339, 343, 343, 355, 355, 366, 366, 375, 375, 382, 382, 391, 391, 394, 394, 397, 397, 420, 420, 422, 422, 475, 475, 480, 480, 490, 490, 537, 537, 549, 549, 554, 554, 567, 567, 570, 570, 579, 579, 615, 615, 646, 646, 646, 646, 680, 680, 691, 691, 696, 696]}, "dispersion_cm-1": {"(ζ, 0, 0)": {"ζ = 0": [0, 0, 0, 115, 115, 132, 132, 145, 164, 165, 172, 186, 200, 203, 203, 205, 210, 210, 213, 213, 213, 213, 237, 247, 258, 285, 287, 293, 302, 304, 306, 309, 309, 312, 312, 329, 335, 338, 338, 340, 344, 346, 346, 361, 361, 361, 361, 391, 392, 394, 394, 394, 406, 409, 416, 423, 427, 427, 444, 449, 449, 452, 452, 458, 492, 498, 514, 534, 534, 543, 543, 546, 548, 584, 584, 586, 591, 611, 611, 611, 615, 615, 670, 670, 670, 671, 672, 695, 698, 718], "ζ = 1/4*": [68, 78, 120, 131, 137, 148, 150, 153, 170, 174, 179, 179, 181, 184, 193, 195, 199, 200, 207, 208, 228, 237, 244, 255, 258, 264, 268, 273, 284, 288, 291, 296, 300, 306, 307, 320, 322, 332, 335, 336, 345, 350, 355, 356, 364, 373, 377, 381, 381, 386, 389, 397, 403, 409, 415, 416, 419, 426, 431, 434, 450, 459, 464, 492, 494, 510, 526, 530, 535, 544, 549, 550, 555, 574, 576, 587, 588, 602, 608, 611, 618, 621, 658, 670, 673, 676, 678, 698, 698, 710], "ζ = 1/2": [128, 129, 131, 134, 149, 154, 155, 156, 157, 171, 172, 175, 177, 193, 195, 198, 198, 210, 213, 214, 217, 229, 229, 233, 241, 254, 271, 282, 284, 289, 294, 294, 303, 306, 313, 314, 321, 324, 337, 337, 348, 351, 352, 354, 355, 360, 363, 374, 376, 378, 382, 389, 398, 400, 408, 412, 420, 424, 431, 438, 452, 468, 480, 480, 486, 524, 526, 530, 545, 550, 551, 555, 562, 567, 569, 576, 589, 598, 603, 613, 632, 635, 653, 654, 677, 682, 689, 693, 694, 698]}, "(ζ, ζ, 0)": {"ζ = 0": [0, 0, 0, 115, 115, 132, 132, 145, 164, 165, 172, 186, 200, 203, 203, 205, 210, 210, 213, 213, 213, 213, 237, 247, 258, 285, 287, 293, 302, 304, 306, 309, 309, 312, 312, 329, 335, 338, 338, 340, 344, 346, 346, 361, 361, 361, 361, 391, 392, 394, 394, 394, 406, 409, 416, 423, 427, 427, 444, 449, 449, 452, 452, 458, 492, 498, 514, 534, 534, 543, 543, 546, 548, 584, 584, 586, 591, 611, 611, 611, 615, 615, 670, 670, 670, 671, 672, 695, 698, 718], "ζ = 1/3*": [122, 130, 130, 137, 137, 140, 156, 156, 160, 169, 169, 183, 183, 184, 199, 200, 202, 202, 206, 208, 208, 233, 233, 251, 260, 260, 269, 273, 273, 290, 290, 300, 306, 312, 312, 318, 338, 339, 339, 341, 341, 345, 345, 348, 352, 366, 366, 374, 384, 384, 391, 394, 394, 397, 406, 407, 407, 418, 422, 422, 457, 457, 470, 491, 491, 496, 540, 540, 548, 548, 556, 562, 562, 570, 572, 579, 579, 586, 614, 618, 618, 639, 648, 648, 685, 685, 688, 692, 692, 700], "ζ = 1/2": [128, 129, 131, 134, 149, 154, 155, 156, 157, 171, 172, 175, 177, 193, 195, 198, 198, 210, 213, 214, 217, 229, 229, 233, 241, 254, 271, 282, 284, 289, 294, 294, 303, 306, 313, 314, 321, 324, 337, 337, 348, 351, 352, 354, 355, 360, 363, 374, 376, 378, 382, 389, 398, 400, 408, 412, 420, 424, 431, 438, 452, 468, 480, 480, 486, 524, 526, 530, 545, 550, 551, 555, 562, 567, 569, 576, 589, 598, 603, 613, 632, 635, 653, 654, 677, 682, 689, 693, 694, 698]}, "(0, 0, ζ)": {"ζ = 0": [0, 0, 0, 115, 115, 132, 132, 145, 164, 164, 172, 186, 203, 203, 205, 210, 210, 211, 213, 213, 213, 213, 237, 251, 258, 285, 287, 293, 302, 304, 309, 309, 312, 312, 329, 335, 335, 338, 338, 344, 344, 346, 346, 361, 361, 361, 361, 361, 392, 394, 394, 394, 409, 409, 423, 423, 427, 427, 444, 449, 449, 452, 452, 453, 488, 492, 534, 534, 534, 534, 543, 543, 546, 548, 584, 584, 591, 591, 611, 611, 615, 615, 670, 670, 670, 671, 671, 698, 718, 734], "ζ = 1/4*": [35, 35, 59, 97, 97, 144, 144, 151, 162, 162, 166, 169, 197, 204, 204, 208, 209, 209, 213, 213, 214, 214, 240, 257, 272, 277, 288, 289, 305, 305, 308, 308, 311, 311, 327, 336, 336, 338, 338, 346, 346, 347, 347, 354, 362, 362, 364, 364, 391, 391, 401, 401, 401, 404, 421, 421, 422, 422, 437, 444, 456, 456, 459, 459, 489, 492, 535, 535, 536, 536, 541, 541, 545, 546, 584, 584, 588, 588, 612, 612, 615, 615, 670, 670, 670, 670, 674, 692, 722, 733], "ζ = 1/2": [68, 68, 68, 68, 115, 115, 155, 155, 155, 155, 162, 162, 201, 201, 207, 207, 207, 207, 215, 215, 215, 215, 253, 253, 271, 271, 292, 292, 306, 306, 309, 309, 309, 309, 337, 337, 338, 338, 338, 338, 348, 348, 348, 348, 365, 365, 365, 365, 390, 390, 390, 390, 420, 420, 420, 420, 420, 420, 425, 425, 463, 463, 463, 463, 491, 491, 537, 537, 537, 537, 541, 541, 542, 542, 585, 585, 585, 585, 615, 615, 615, 615, 670, 670, 670, 670, 682, 682, 728, 728]}}, "density_of_states": {"bin_width_cm-1": 40, "percent_of_modes": [0, 1, 2, 6, 9, 8, 6, 8, 9, 10, 8, 4, 3, 7, 6, 4, 4, 5, 0]}, "mean_frequency_cm-1": 381, "mean_frequency_by_element_cm-1": {"Sc": 273, "Ga": 250, "O": 461}, "debye_temperature_of_the_mean_frequency_K": 731, "widest_gap_cm-1": 0, "zero_point_energy_meV_per_atom": 70.9, "vibrational_free_energy_meV_per_atom": {"50 K": 71, "100 K": 70, "200 K": 64, "298 K": 51, "600 K": -25, "1000 K": -181}, "vibrational_entropy_J_per_K_mol_atoms": {"50 K": 0.4, "100 K": 2.8, "200 K": 9.6, "298 K": 16.2, "600 K": 31.0, "1000 K": 43.1}, "isochoric_heat_capacity_J_per_K_mol_atoms": {"50 K": 1.4, "100 K": 6.0, "200 K": 14.2, "298 K": 18.6, "600 K": 23.0, "1000 K": 24.2}, "isochoric_specific_heat_at_298_K_J_per_g_K": 0.573, "mean_on_site_force_constant_N_per_m": {"Sc": 232, "Ga": 320, "O": 221}, "rms_displacement_along_one_axis_at_298_K_Å": {"Sc": 0.063, "Ga": 0.058, "O": 0.069}, "rms_displacement_along_one_axis_at_0_K_Å": {"Sc": 0.04, "Ga": 0.035, "O": 0.052}, "rms_displacement_by_axis_at_298_K_Å": {"Sc": {"c": 0.069, "perpendicular to c": 0.06}, "Ga": {"c": 0.055, "perpendicular to c": 0.06}, "O": {"c": 0.067, "perpendicular to c": 0.069}}}, "structure": {"cell": {"a": 5.719, "c": 11.507}, "sites": [["Sc", "2a", 0, 0, 0], ["Sc", "4b", "1/3", "2/3", 0.0386], ["Ga", "6c", 0.3339, 0, 0.2731], ["O", "2a", 0, 0, 0.2988], ["O", "4b", "1/3", "2/3", 0.2519], ["O", "6c", 0.306, 0, 0.106], ["O", "6c", 0.3611, 0, 0.438]], "relaxed_in": "r²SCAN", "starting_structure": "a calculated one from the Materials Project"}, "ground_state": {"method": "r²SCAN", "program": "our DFT code", "energy_above_hull_meV_per_atom": 0, "magnetic_order": "none"}, "notes_on_the_results": {"notes": ["The zone's boundary is listed only where a wave doubles the cell. The softest mode there has 46% of its kinetic energy on Ga, 28% on Sc and 26% on O, and moves the atoms mostly perpendicular to c.", "The spectrum has no gap wider than 6 cm⁻¹.", "The remaining notes are on the crystal's structure and ground state.", "Only estimates put some other structures of this formula higher, so one may still be lower. They rest partly on a stored DFT result in VASP's r²SCAN, shifted by a fit to the scale of our DFT code's r²SCAN, and partly on a structure that a learned potential relaxed, and DFT didn't."]}, "run_times": {"this_property": ["Our DFT code, r²SCAN single point (30 atoms, 32 k-points): 19 s on 4 vCPUs (AMD EPYC).", "Our DFT code, r²SCAN single point, 80 runs: from 11 s (30 atoms, 32 k-points) to 36 s (60 atoms, 16 k-points) on 16 vCPUs (AMD EPYC), summing to 29 min.", "Our DFT code, r²SCAN DFPT permittivity and Born charges with their ground state (30 atoms, 32 k-points, further k-points of its own for the field's response): 2.4 min on 4 vCPUs (Intel Xeon Platinum 8488C).", "phonopy, phonon spectrum and thermal properties from given force constants (30 atoms): 7 s on 4 vCPUs (AMD EPYC).", "phonopy, phonon density of states from given force constants (30 atoms): 4 s on 4 vCPUs (AMD EPYC).", "phonopy, phonon dispersion from given force constants (30 atoms): 3 s on 4 vCPUs (AMD EPYC).", "Together these used 7.9 vCPU-hours."]}}